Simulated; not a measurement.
{"formula": "BaCu2Se2", "space_group": "Pnma", "property": "dielectric response", "method": {"name": "r²SCAN perturbation theory, at 0 K", "program": "dft"}, "notes": ["In our tests on crystals that have gaps under 1.5 eV and no Pb or Bi, the electronic permittivity was up to 40% off.", "Our six compounds of Cu had electronic permittivities 15 to 38% too high.", "The indices and the reflectance, at normal incidence, hold well below the gap and above the vibrations, and the polarisability is by Clausius and Mossotti's relation. A single permittivity is a mean over directions, and the single index and the reflectance follow from the mean electronic permittivity. The principal indices are listed lowest first, and the birefringence is their spread.", "Tensors have x along a and y in the plane of a and b, and a Born tensor is that of the atom at its site's listed position, with a row for each direction of the field. An element's sites are numbered in the structure's order.", "The listed frequencies are harmonic, at Γ and transverse, with each degenerate set given once. Stability away from Γ wasn't calculated.", "The remaining notes are on the crystal's structure and ground state.", "r²SCAN puts Cu's and Ag's filled d levels too high, so such a compound's gap is typically 0.6 to 1.1 eV too narrow, and can close."], "caution": "Some of these results are doubtful; see the notes after them.", "structure": {"cell": {"a": 9.576, "b": 4.198, "c": 10.783}, "sites": [["Ba", "4c", 0.2414, 0.25, 0.1772], ["Cu", "4c", 0.0555, 0.25, 0.8885], ["Cu", "4c", 0.0783, 0.25, 0.4572], ["Se", "4c", 0.341, 0.25, 0.4608], ["Se", "4c", 0.4788, 0.25, 0.8309]], "relaxed_in": "r²SCAN", "starting_structure": "a measured one from the Crystallography Open Database"}, "values": {"static_permittivity": 16.7, "electronic_permittivity": 8.97, "ionic_permittivity": 7.74, "refractive_index": 2.99, "principal_refractive_indices": [2.901, 2.97, 3.111], "birefringence": 0.21, "reflectance_below_the_gap": 0.249, "electronic_polarisability_Å3_per_formula_unit": 18.8, "static_permittivity_tensor": [[17.5, 0, 0], [0, 15.8, 0], [0, 0, 16.8]], "electronic_permittivity_tensor": [[8.42, 0, 0], [0, 8.82, 0], [0, 0, 9.68]], "born_charges_e": [{"site": "Ba", "mean": 2.95, "tensor": [[2.89, 0, 0.39], [0, 2.65, 0], [-0.29, 0, 3.33]]}, {"site": "Cu1", "mean": 0.91, "tensor": [[0.62, 0, 0], [0, 0.91, 0], [-0.09, 0, 1.19]]}, {"site": "Cu2", "mean": 0.95, "tensor": [[0.92, 0, -0.1], [0, 1.14, 0], [-0.16, 0, 0.79]]}, {"site": "Se1", "mean": -2.41, "tensor": [[-2.37, 0, -0.02], [0, -2.12, 0], [-0.2, 0, -2.72]]}, {"site": "Se2", "mean": -2.41, "tensor": [[-2.07, 0, -0.1], [0, -2.57, 0], [-0.31, 0, -2.58]]}], "infrared_active_frequencies_cm-1": [61, 62, 66, 67, 74, 91, 91, 93, 99, 102, 113, 114, 124, 128, 131, 146, 151, 154, 160, 180, 180, 181], "permittivity_that_each_adds": [0.11, 0.1, 0.33, 0.01, 0.19, 0.04, 0.6, 0.26, 1.26, 0.35, 0.13, 1.69, 0.08, 0.3, 0.51, 0.0, 1.15, 0.02, 0.28, 0.29, 0.0, 0.04], "other_optical_frequencies_cm-1": [47, 51, 54, 54, 58, 62, 63, 63, 71, 73, 79, 80, 84, 86, 88, 89, 98, 99, 105, 112, 114, 117, 135, 139, 140, 145, 158, 162, 178, 180, 186, 189, 189, 190, 196], "highest_polar_longitudinal_frequency_cm-1": 193}, "ground_state": {"method": "r²SCAN", "program": "dft", "energy_above_hull_meV_per_atom": 1, "magnetic_order": "none"}, "notes_on_the_results": {"notes": ["The k-mesh may be coarse for the vibrations. It wasn't refined further, since a small error in their forces would change the static permittivity by under 4%.", "The least direct gap is only 0.99 eV in r²SCAN, whose gaps are usually too narrow, so the electronic permittivity and the figures that follow from it may be too large. In our tests r²SCAN's ε∞ was 7% above measurement in GaAs, but 29% in Cu₂O, whose band edge has d states.", "Of the 7.74 that the ions add to the mean permittivity, 1.69 comes from the vibration at 114 cm⁻¹ (kinetic energy 76% Se, 14% Cu and 11% Ba), 1.26 from that at 99 cm⁻¹ (52% Cu, 31% Se and 17% Ba) and 1.15 from that at 151 cm⁻¹ (61% Se, 21% Cu and 17% Ba). The lowest vibration that adds 0.1 or more is at 61 cm⁻¹ (57% Cu, 25% Se and 18% Ba), and adds 0.11. The polar vibrations' mean frequency, weighted by what each adds and taken over inverse squares, is 105 cm⁻¹.", "The lowest optical vibration's kinetic energy is 55% Cu, 24% Ba and 21% Se, and the highest one's 75% Se and 20% Cu.", "The structure's symmetry forbids piezoelectricity.", "The remaining notes are on the crystal's structure and ground state.", "An estimate puts this formula's other structure higher. It rests on a stored DFT result in the DFT code's r²SCAN+D3, shifted by a fit to the scale of the DFT code's r²SCAN. Only the shift depends on a structure that a learned potential relaxed."], "on_the_method": {"known_error": "In our tests against measurements, in r²SCAN, electronic permittivities over 5, in transition metals' compounds, were typically 16% too high (12 crystals), and static ones under 20 in those compounds were 13% off (10, mostly measured at room temperature)."}}, "run_times": {"this_property": ["r²SCAN DFPT Γ-point phonons, permittivity and Born charges with their ground state (20 atoms, 60 k-points, 220-point k-mesh for the density and further k-points of its own for the field's response): 11 min on 16 vCPUs (AMD EPYC)."]}}